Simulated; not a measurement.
{"formula": "LaPdAlGe2", "space_group": "I-4m2", "property": "band gap", "method": {"name": "HSE06, without phonons or spin–orbit coupling", "program": "dft", "known_error": "In our tests HSE06 closed several narrow gaps, of up to 0.3 eV, and an optical one of 0.75 eV. A zero can also be false where the real crystal has a lower symmetry."}, "structure": {"cell": {"a": 4.217, "c": 11.014}, "sites": [["La", "2a", 0, 0, 0], ["Pd", "2c", 0, 0.5, 0.25], ["Al", "2d", 0, 0.5, 0.75], ["Ge", "4e", 0, 0, 0.3838]], "relaxed_in": "r²SCAN", "starting_structure": "a calculated one from the Alexandria database"}, "values": {"band_gap_eV": 0.0}, "ground_state": {"method": "r²SCAN", "program": "dft", "energy_above_hull_meV_per_atom": 88, "band_gap_eV": 0.0, "magnetic_order": "none"}, "run_times": {"this_property": ["HSE06 single point with band energies (5 atoms, 147 k-points, bands at 11 k-points): 20 s on 16 vCPUs (AMD EPYC)."]}}